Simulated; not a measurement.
{"formula": "Sr2YMn2O7", "space_group": "P2_1/m", "property": "Bader charges", "method": {"name": "r²SCAN+U (U = 1.7 eV on Mn), with Bader's analysis of the density", "program": "our DFT code", "known_error": "In our tests on over 100 crystals, our DFT code's and VASP's mean charges of an element differed by 0.01 e in the median, and by about 0.3 e at most, in perchlorates, where our DFT code's match a calculation with all the electrons."}, "notes": ["Sites are numbered by element in the order of the structure's list, and are given only where an element's atoms differ by 0.05 e or more.", "A Bader charge is not an oxidation state: in a salt it's usually smaller, and in an alloy it also counts how the atoms share the space.", "Our own script averages the atoms' charges, and gives any maximum of the density on a bond between two like atoms of a non-metal or metalloid to those atoms.", "Electrons between the atoms, as in an electride, count as an atom's unless the density has a maximum there.", "The remaining notes are on the crystal's structure and ground state.", "r²SCAN+U can choose the wrong magnetic order, or give one to a crystal that really has none."], "caution": "The crystal's structure or ground state is in some doubt; see the notes after the results.", "structure": {"cell": {"a": 5.517, "b": 5.441, "c": 10.075, "beta": 105.47}, "sites": [["Sr", "2e", 0.0741, 0.25, 0.1306], ["Sr", "2e", 0.2519, 0.25, 0.4993], ["Y", "2e", 0.455, 0.25, 0.8591], ["Mn", "2e", 0.6527, 0.25, 0.3011], ["Mn", "2e", 0.8504, 0.25, 0.6968], ["O", "2e", 0.5178, 0.25, 0.0899], ["O", "2e", 0.7898, 0.25, 0.4986], ["O", "2e", 0.8843, 0.25, 0.8908], ["O", "4f", 0.1228, 0.0103, 0.7204], ["O", "4f", 0.4128, 0.5036, 0.3111]], "relaxed_in": "r²SCAN+U (U = 1.7 eV on Mn)", "starting_structure": "a calculated one from the Materials Project"}, "values": {"mean_charges_e": {"Sr": 1.6, "Y": 2.21, "Mn": 1.89, "O": -1.31}, "charges_of_unlike_sites_e": {"O1": -1.4, "O2": -1.28, "O3": -1.34, "O4": -1.29, "O5": -1.3}, "mean_basin_volumes_Å3": {"Sr": 15.3, "Y": 12.9, "Mn": 7.0, "O": 12.6}}, "ground_state": {"method": "r²SCAN+U", "program": "our DFT code", "energy_above_hull_meV_per_atom": 15, "magnetic_order": "ferromagnetic", "kind_of_order_is_decided_in_this_method": false}, "notes_on_the_results": {"notes": ["The remaining notes are on the crystal's structure and ground state.", "The magnetic order is undecided, since the lowest states are too close to rank with confidence.", "The crystal comes out as a metal with its U, which suits insulators: a U favours moments, and an order of charges or orbitals that would open a gap can be missed."]}, "run_times": {"this_property": ["Our DFT code, r²SCAN+U single point with Bader charges (24 atoms, 324 k-points, spin-polarised): 1.9 min on 16 vCPUs (AMD EPYC)."]}}